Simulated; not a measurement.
{"formula": "Pb2TeO5", "space_group": "C2/c", "property": "relaxed structure and formation energy", "method": {"name": "r²SCAN", "program": "dft", "known_error": "On oxides and halides in our tests, it missed measured formation enthalpies by 0.07 eV per atom and volumes by 1% on average. Its competing phases and elements may have used any of our builds. Put on one zero, their energies agreed within 0.13 meV per atom in nine of ten, but about one magnetic run in fifty ended in another state."}, "notes": ["A learned potential took the relaxation's first steps, and DFT finished it. No distortion of lower symmetry was looked for, except any that an order of spins or orbitals brings, so the crystal may be unstable against one.", "The values with spin–orbit coupling rest on a further run, with no atom moved. All the others leave it out. In our tests on four compounds of Pb, formation energies lay 0.12 eV per atom below measured enthalpies on average without the coupling, and 0.03 below with it.", "The hull is built from a list of measured and predicted phases of these elements, in the same method. Most of those were relaxed by a learned potential and then loosely by DFT, which in a few left the potential's cell as it was.", "Without spin–orbit coupling, which lowers free atoms of Tl, Pb, Bi and Po, the cohesive energy is too high.", "A label such as O1 counts that element's sites, in the structure's order.", "The formation energy is relative to fcc Pb, trigonal Te and O₂ molecules.", "The gap in r²SCAN is typically 20 to 30% too narrow, by our tests.", "With spin–orbit coupling a gap in r²SCAN is usually too narrow, so it needn't be nearer the real one than the gap without."], "values": {"formation_energy_eV_per_atom": -1.255, "energy_above_hull_meV_per_atom": 0, "cohesive_energy_eV_per_atom": 4.02, "band_gap_eV": 2.7, "gap_is_direct": false, "least_direct_gap_eV": 2.95, "density_g_per_cm3": 8.7, "volume_Å3_per_atom": 14.84, "magnetic_order": "none", "formation_energy_with_spin_orbit_eV_per_atom": -1.167, "band_gap_with_spin_orbit_eV": 2.57, "least_direct_gap_with_spin_orbit_eV": 2.82, "dimensions_of_bonding": 3, "is_polar": false, "nearest_neighbours_Å": {"Te–O": 1.9, "Pb–O": 2.38}, "neighbours": {"Pb": "6 O at 2.38 to 2.91 Å [1 more O at 3.05 Å]", "Te": "6 O (2 at 1.90, 2 at 1.92 and 2 at 2.02 Å) [TeO₆ octahedron]", "O1": "2 Te at 2.02 Å (138° apart) and 2 Pb at 2.91 Å", "O2": "1 Te at 1.90 Å and 3 Pb (1 at 2.38, 1 at 2.61 and 1 at 2.65 Å)", "O3": "1 Te at 1.92 Å and 2 Pb at 2.38 and 2.53 Å"}, "shortest_distances_of_other_pairs_Å": {"Pb–Pb": 3.68}, "lowest_mixture_of_other_formulas": [{"formula": "PbTeO4", "space_group": "C2/c", "share_of_atoms": 0.562, "formation_energy_eV_per_atom": -1.194, "structure_is_from": "OQMD"}, {"formula": "Pb5TeO8", "space_group": "P2_1/c", "share_of_atoms": 0.438, "formation_energy_eV_per_atom": -1.269, "structure_is_from": "the Materials Project"}], "energy_above_that_mixture_meV_per_atom": -29}, "measured": ["Measured at an unlisted temperature: a = 13.105 Å, b = 5.714 Å, c = 7.535 Å and β = 123.76° (Kampf et al., American Mineralogist, 2010; COD 9015570). The relaxed volume is 1.2% larger. In the measured cell, the relaxed fractional coordinates put every atom within 0.04 Å of its measured place.", "Measured: density 8.806 g/cm³ (ottoite, calculated from X-ray cell).", "Measured: volume 14.66 Å³/atom (diffraction)."], "structure": {"cell": {"a": 13.125, "b": 5.761, "c": 7.564, "beta": 123.87}, "sites": [["Pb", "8f", 0.1587, 0.4907, 0.0026], ["Te", "4a", 0, 0, 0], ["O", "4e", 0, 0.1247, 0.25], ["O", "8f", 0.0553, 0.2978, 0.6282], ["O", "8f", 0.165, 0.1102, 0.1304]], "relaxed_in": "r²SCAN", "before_relaxation": {"source": "a measured one from the Crystallography Open Database", "space_group": "C2/c", "cell": {"a": 13.105, "b": 5.714, "c": 7.535, "beta": 123.76}, "sites": [["Pb", "8f", 0.1609, 0.4951, 0.0022], ["Te", "4a", 0, 0, 0], ["O", "4e", 0, 0.1256, 0.25], ["O", "8f", 0.0583, 0.2973, 0.6309], ["O", "8f", 0.1627, 0.1146, 0.128]]}}, "notes_on_the_results": {"notes": ["Through its 6 O, Pb shares a face with 1 Pb, edges with 1 Pb and 2 Te, and corners with 4 Pb (Pb–O–Pb 99 to 120°) and 3 Te. Through its 6 O, Te shares edges with 4 Pb, and corners with 6 Pb and 2 Te (Te–O–Te 138°).", "Learned potentials relaxed some other structures of this formula and put them higher, and DFT didn't calculate them. The nearest is in space group C2/m, and is estimated to lie about 135 meV per atom higher.", "The relaxed crystal is itself among the listed phases, one from the Materials Project, and the Materials Project or the COD lists a sample in its space group.", "No moments survive from a start with parallel spins.", "The band gap is indirect, from a point near k = (0.23, 0, 0.41) to a point near k = (1, 0.32, 0). The least direct gap lies at a point near k = (0.96, 0.29, 0.01). Here k is in the reciprocal axes of the conventional cell."]}, "run_times": {"relaxation_and_ground_state": ["r²SCAN single point, 3 runs (16 atoms): from 10 s (30 k-points) to 16 s (160 k-points) on 4 vCPUs, summing to 39 s.", "r²SCAN relaxation (16 atoms, 45 k-points, 6 steps): 14 s on 4 vCPUs (Intel Xeon 6975P-C).", "r²SCAN single point with band energies (16 atoms, 45 k-points, bands at 91 k-points): 10 s on 16 vCPUs (AMD EPYC).", "r²SCAN single point with band energies, 2 runs (16 atoms, 45 k-points): 17 s (bands at 27 k-points) and 20 s (bands at 37 k-points) on 4 vCPUs (AMD EPYC).", "r²SCAN+SOC single point with band energies, 2 runs (16 atoms, 30 k-points): 9 s (bands at 14 k-points) and 27 s (with a search for the band edges over many further k-points) on 16 vCPUs (AMD EPYC).", "Together these used 18 vCPU-minutes."]}}